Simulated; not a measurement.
{"formula": "CaC2O4", "space_group": "Pmna", "property": "large polarons", "method": {"name": "r²SCAN, by Fröhlich's model and Feynman's solution of it, from the band masses, the Born charges and the vibrations at Γ", "program": "dft", "known_error": "In our tests on six simple semiconductors and halides, the electrons' coupling lay within 20% of the value that follows from measurements in five (listed by Devreese, arXiv:cond-mat/0004497) and was half of it in CuCl (whose measured phonon we took from memory), and holes, edges of d or f bands and compounds of Pb, Bi or Po weren't tested."}, "notes": ["Masses are in electron masses, at the polar phonons' energy from each band edge, and α is the Fröhlich coupling. The model leaves out short-range forces, which can trap a carrier whatever its α.", "Here k is in the reciprocal vectors of the cell that is given.", "The remaining notes are on the crystal's structure and ground state.", "The gap in r²SCAN is typically 20 to 30% too narrow, by our tests."], "caution": "The crystal's structure or ground state is in some doubt; see the notes after the results.", "values": {"electron_frohlich_coupling": 9.29, "electron_polaron_binding_meV": null, "electron_polaron_mass_m_e": null, "hole_frohlich_coupling": 11.9, "hole_polaron_binding_meV": null, "hole_polaron_mass_m_e": null, "mean_longitudinal_polar_phonon_meV": 52}, "structure": {"cell": {"a": 7.375, "b": 6.198, "c": 9.56}, "sites": [["Ca", "4h", 0, 0.0911, 0.1797], ["C", "4e", 0.3943, 0, 0], ["C", "4h", 0, 0.4335, 0.9307], ["O", "4h", 0, 0.2311, 0.9459], ["O", "4h", 0, 0.4667, 0.182], ["O", "8i", 0.1815, 0.0502, 0.3872]], "relaxed_in": "r²SCAN", "starting_structure": "a calculated one from the Materials Project"}, "ground_state": {"method": "r²SCAN", "program": "dft", "energy_above_hull_meV_per_atom": 70, "magnetic_order": "none"}, "notes_on_the_results": {"notes": ["ε∞ is 2.22 and ε₀ is 4.30, and 1/ε∞ − 1/ε₀, as a mean over directions, is 0.218. The longitudinal polar modes that screen most lie between 22 and 210 meV. One mean stands for them only roughly.", "Electrons, at a point near k = (0.35, 0.5, 0.01): the conductivity mass is 4.9, and α uses ⟨√m⟩² = 5.7. Summed over the polar modes, α is 9.29, and with a mean phonon of 51 meV the length √(ħ/2mω) is 3.6 Å. The polaron is bound by 612 meV, and its mass is 410. By direction and band, the masses run from about 4.1 to 16 or more, so one mass stands for them only roughly. The polaron's binding and mass count as no value, since so strongly coupled a carrier may well trap itself and hop, which a large polaron's model doesn't describe.", "Holes, at Γ: the conductivity mass is 13, and α uses ⟨√m⟩² = 9.6. Summed over the polar modes, α is 11.88, and with a mean phonon of 52 meV the length √(ħ/2mω) is 2.8 Å. The polaron is bound by 920 meV, and its mass is 3900. With the band's anisotropy, the coupling adds to the polaron's mass, to first order, as α = 13.12 would in a round band. By direction and band, the masses run from about 4.9 to 17 or more, so one mass stands for them only roughly. The polaron's binding and mass count as no value, since so strongly coupled a carrier may well trap itself and hop, which a large polaron's model doesn't describe. Many carriers would lie further from the edge than the band was followed, so the conductivity mass and the polaron's mass are rough.", "Each band within 0.12 eV of an edge is calculated out to 0.4 Å⁻¹ from it, and interpolated smoothly between the calculated directions. The conductivity mass is from the carriers' mean squared speed in those bands, by Boltzmann's weights. Their kT is set to two fifths of the phonons' energy, so that a parabolic band's current would be carried at that energy.", "For the coupling and the range of masses, a band is taken as a parabola in each direction, which understates α and the polaron's mass where it flattens further out. Where it doesn't reach the phonons' energy, the parabola is fitted where it comes nearest to that, and is rough. In the coupling, a split-off band counts by its Boltzmann factor at 300 K, or is left out if it's over 0.04 eV away and flat in some direction. A polaron's mass is the conductivity mass times the factor that Feynman's whole solution gives for the ellipsoid that best fits its band.", "The remaining notes are on the crystal's structure and ground state.", "The crystal's relaxation began in space group P2/m with 28 atoms in the primitive cell, and ended within 0.03 Å of the higher symmetry of space group Pmna.", "Learned potentials relaxed some other structures of this formula and put them higher, and DFT didn't calculate them, so one may still be lower."]}, "run_times": {"this_property": ["r²SCAN DFPT Γ-point phonons, permittivity and Born charges with their ground state (28 atoms, 24 k-points): 17 min on 16 vCPUs (AMD EPYC).", "r²SCAN single point with band energies, 2 runs (28 atoms, 24 k-points): 17 s (bands at 105 k-points) and 35 s (bands at 393 k-points) on 16 vCPUs (AMD EPYC).", "r²SCAN single point with band energies (28 atoms, 24 k-points, bands at 1 k-point): 13 s on 4 vCPUs (AMD EPYC).", "Together these used 4.8 vCPU-hours."]}}